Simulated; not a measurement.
{"formula": "Sn2P2S6", "space_group": "Pc", "property": "lattice thermal conductivity", "of": {"temperature_K": 300}, "method": {"name": "the phonons' Boltzmann equation with three-phonon, four-phonon and isotope scattering, and wave-like tunnelling between branches, on forces from r²SCAN+rVV10", "program": "The DFT code, phono3py 4.13 and FourPhonon 1.3, with our own scripts for the force constants", "known_error": "In our test of r²SCAN near 300 K on 7 crystals with such strongly damped phonons, it was typically a factor of 1.4 from the measured value, and mostly too low."}, "notes": ["The conductivity is a mean over directions, for the perfect lattice as it is at 0 K, whether or not that survives to this temperature.", "The force constants were fitted to the forces in 142 randomly displaced supercells, with Born charges found by perturbation theory with r²SCAN.", "The strongest bonds set the cubic forces' share, which says little of a loosely held atom.", "The carriers' medians are weighted by the heat that each mode carries, and that of the free path needn't be the product of the other two. These medians follow whichever modes still carry the heat, so more scattering can raise them.", "Branches are counted from the lowest at each wavevector.", "The phonons' mesh has 315 wavevectors, and a listed mode's share of the heat is that of all its equivalent wavevectors together. The modes nearest Γ also stand for the longer waves that the mesh misses, so their shares, and those of the lowest frequencies, depend on the mesh. The four-phonon rates are sampled at random, so the lifetime and share of a mode that is scattered mostly that way can be far off.", "Tunnelling between branches is in the conductivity, and is left out of the shares of the heat and of the medians.", "An element's sites are numbered in the order in which the structure lists them.", "Wavevectors q are in the reciprocal axes of the conventional cell.", "The values leave out spin–orbit coupling.", "The remaining notes are on the crystal's structure and ground state.", "The gap in r²SCAN+rVV10 is typically 20 to 30% too narrow, by our tests."], "caution": "Some of these results are doubtful; see the notes after them.", "structure": {"cell": {"a": 6.541, "b": 7.46, "c": 11.526, "beta": 123.87}, "sites": [["Sn", "2a", 0, 0.1128, 0], ["Sn", "2a", 0.4479, 0.3689, 0.5081], ["P", "2a", 0.0687, 0.3649, 0.6446], ["P", "2a", 0.3227, 0.1444, 0.7764], ["S", "2a", 0.0957, 0.0539, 0.259], ["S", "2a", 0.3021, 0.4452, 0.1553], ["S", "2a", 0.4797, 0.0648, 0.6733], ["S", "2a", 0.5567, 0.2394, 0.971], ["S", "2a", 0.8394, 0.2515, 0.4547], ["S", "2a", 0.8964, 0.4525, 0.7353]], "relaxed_in": "r²SCAN+rVV10", "starting_structure": "a measured one from the Crystallography Open Database"}, "values": {"conductivity_W_per_m_K": 0.67, "conductivity_by_axis_W_per_m_K": {"a": 0.78, "b": 0.63, "c": 0.61}, "principal_conductivities_W_per_m_K": [0.59, 0.63, 0.79], "isotopically_pure_conductivity_W_per_m_K": 0.67, "conductivity_in_100_nm_grains_W_per_m_K": 0.55, "conductivity_by_axis_within_one_100_nm_grain_W_per_m_K": {"a": 0.62, "b": 0.52, "c": 0.51}, "frequency_below_which_heat_is_carried_in_100_nm_grains_cm-1": {"50%": 27, "90%": 94}, "percent_of_heat_by_the_lowest_three_branches_in_100_nm_grains": 79, "lattice_thermal_diffusivity_mm2_per_s": 0.44, "isochoric_heat_capacity_MJ_per_m3_K": 1.54, "heat_carriers": {"median_free_path_nm": 27, "median_speed_km_per_s": 1.9, "median_lifetime_ps": 12, "percent_of_heat_capacity_that_carries_half_the_heat": 0.3}, "frequency_below_which_heat_is_carried_cm-1": {"50%": 24, "90%": 63}, "percent_of_heat_by_frequency_cm-1": {"0 to 20": 33, "20 to 40": 49, "40 to 60": 7, "60 to 80": 3, "80 to 100": 1, "100 to 120": 2, "120 to 140": 1, "over 140": 5}, "percent_of_heat_by_branch": {"1": 31, "2": 30, "3": 23, "4": 1, "5": 1, "6": 1, "7 to 60": 13}, "modes_that_carry_the_most_heat": [{"branch": 3, "at": "q = (1/9, 0, −1/5)", "equivalent_wavevectors": 2, "frequency_cm-1": 24, "speed_km_per_s": 3.5, "lifetime_ps": 17, "percent_of_heat": 4.2}, {"branch": 2, "at": "q = (1/9, 0, 0)", "equivalent_wavevectors": 2, "frequency_cm-1": 15, "speed_km_per_s": 2.2, "lifetime_ps": 39, "percent_of_heat": 4.0}, {"branch": 1, "at": "q = (1/9, 0, −1/5)", "equivalent_wavevectors": 2, "frequency_cm-1": 12, "speed_km_per_s": 2.1, "lifetime_ps": 42, "percent_of_heat": 3.8}, {"branch": 3, "at": "q = (0, 0, 1/5)", "equivalent_wavevectors": 2, "frequency_cm-1": 24, "speed_km_per_s": 3.3, "lifetime_ps": 15, "percent_of_heat": 3.6}, {"branch": 3, "at": "q = (0, 1/7, 0)", "equivalent_wavevectors": 2, "frequency_cm-1": 21, "speed_km_per_s": 3.1, "lifetime_ps": 17, "percent_of_heat": 3.6}, {"branch": 3, "at": "q = (1/9, 0, 0)", "equivalent_wavevectors": 2, "frequency_cm-1": 26, "speed_km_per_s": 3.5, "lifetime_ps": 12, "percent_of_heat": 3.1}, {"branch": 2, "at": "q = (1/9, 1/7, 0)", "equivalent_wavevectors": 4, "frequency_cm-1": 20, "speed_km_per_s": 2.2, "lifetime_ps": 16, "percent_of_heat": 2.8}, {"branch": 2, "at": "q = (1/9, 1/7, −1/5)", "equivalent_wavevectors": 4, "frequency_cm-1": 19, "speed_km_per_s": 2.0, "lifetime_ps": 18, "percent_of_heat": 2.7}], "heat_capacity_weighted_anharmonic_linewidth_percent_of_frequency": 5.3, "cubic_forces_at_classical_thermal_displacements_percent_of_harmonic": 16, "four_phonon_percent_of_heat_carrying_phonons_scattering": 19, "tunnelling_percent_of_conductivity": 28}, "measured": ["The measured thermal conductivity of the lattice is 0.58 W/(m K), along a, at 300 K, from the thermal diffusivity, on a single crystal (Oleaga et al., Thermochimica Acta, 2007). In this crystal's measurements, a, b and c should be those of about 6.51, 7.49 and 11.31 Å. They haven't been renamed to suit the calculated cell, which may name its axes otherwise, as may the papers.", "The measured thermal conductivity of the lattice is 0.44 W/(m K), along b, at 300 K, from the thermal diffusivity, on a single crystal (Oleaga et al., Thermochimica Acta, 2007). In this crystal's measurements, a, b and c should be those of about 6.51, 7.49 and 11.31 Å. They haven't been renamed to suit the calculated cell, which may name its axes otherwise, as may the papers.", "Defects scatter too, so a real sample's value tends to lie below a perfect crystal's.", "Measured: thermal conductivity 0.5 W/(m K) (single crystal, 298 K, component along Cartesian axis 1)."], "ground_state": {"method": "r²SCAN+rVV10", "program": "dft", "energy_above_hull_meV_per_atom": 0, "magnetic_order": "none"}, "notes_on_the_results": {"notes": ["The direction of the lowest principal value lies 17° from c.", "The conductivity would be 20% higher without four-phonon scattering, and unchanged in the relaxation-time approximation.", "Our own correction for the longest sound waves, which phono3py's mesh samples poorly, gives 16% of the conductivity.", "The grains' walls are taken to scatter every phonon. The conductivity in grains includes 0.19 W/(m K) of tunnelling, which was calculated again with the walls' scattering added to the modes' widths. The values by axis within one grain include tunnelling.", "Tunnelling isn't calculated again for the mean values without four-phonon scattering and with one isotope of each element, but is held at 0.19 W/(m K).", "By the fitted force constants, the lowest optical mode at Γ is 40 cm⁻¹, with 89% of its kinetic energy on Sn (59% on Sn2 and 30% on Sn1); and the lowest mode of the waves that double the cell, at q = (1/2, 1/2, 0), is 31 cm⁻¹, with 90% of its kinetic energy on Sn (51% on Sn1 and 39% on Sn2). Under 40 cm⁻¹ the fit can be off by tens of cm⁻¹, and can hide a weak instability. A mode can be low because its atoms are heavy, so these shares needn't show which atom is held most loosely.", "At 300 K its phonons are strongly damped. Heat then also shifts their frequencies, which is left out, and can change the value by a third or more.", "A separate calculation of its harmonic spectrum, by frozen waves, found no imaginary mode at its own wavevectors."]}, "run_times": {"this_property": ["Drawing of randomly displaced supercells: 3 s on 4 vCPUs (Intel Xeon).", "r²SCAN+rVV10 single point, 146 runs: from 8 s (60 atoms, 6 k-points) to 48 s (100 atoms, 2×2×2 k-mesh) on 16 vCPUs (AMD EPYC), summing to 50 min.", "r²SCAN DFPT permittivity and Born charges with their ground state (20 atoms, 36 k-points, further k-points of its own for the field's response): 56 s on 16 vCPUs (AMD EPYC).", "phono3py and FourPhonon, phonon Boltzmann transport with three-phonon scattering and randomly sampled four-phonon processes, after a fit of force constants to given forces (20 atoms, 315 three-phonon q-points): 17 min on 16 vCPUs (AMD EPYC).", "Together these used 18 vCPU-hours."]}}